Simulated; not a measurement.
{"molecule": "(SiMe2O)3", "what": "The cross section and rate for the ionisation of hexamethylcyclotrisiloxane by electrons, with its polarisability, in the gas", "formula": "C6H18O3Si3", "smiles": "C[Si]1(C)O[Si](C)(C)O[Si](C)(C)O1", "about": "Each species is calculated as one molecule in vacuum, in its lowest form found. Molecules are chosen to fill series, and some have never been made.", "series": ["The ions of siloxanes, in the gas"], "method": {"structure": "The lowest form found of the neutral, a singlet, from starts that the learned potential OrbMol-v2 proposed. It was relaxed in ωB97X-D3(BJ), in PySCF.", "cross_section": "The binary-encounter-Bethe (BEB) model of Kim and Rudd (Phys. Rev. A 50, 3954), a formula with no fitted constant, on the binding and kinetic energies of Hartree–Fock orbitals from PySCF 2.15.1. Those are in def2-TZVP. The level with the largest share (97%) of the orbital that ωB97X-D3(BJ)'s ion lacks is moved to ωB97M-V's vertical ionisation energy, as is any that lies above that, and the others keep Hartree–Fock's energies, which are often too deep. The rates depend strongly on those levels, so they're rougher than the peak. It's the total over all the ions that a collision gives, but leaves out excitation followed by autoionisation. Orbitals of like energies are listed together. Atoms beyond Ne have that basis uncontracted, and SBKJC core potentials, after Huo and Kim (Chem. Phys. Lett. 319, 576). Ionisation from those cores is left out.", "on_G₀W₀'s_levels": "The same sum, on ωB97X-D3(BJ)'s orbitals in that basis, with their binding energies from PySCF's G₀W₀ (density-fitted, by analytic continuation), and with no level moved. Each estimates a band of the photoelectron spectrum, without spin–orbit coupling, though beyond about 20 eV a real band often breaks up into satellites. Levels that DFT puts deeper than 40 eV only keep DFT's energies, and are marked so. A level's make-up is Löwdin's, in the free atoms' orbitals.", "dipole_and_polarisability": "ωB97M-V without its VV10 term, in PySCF, with all electrons in x2c-TZVPPall and diffuse functions. The polarisability is the electronic part alone, from the dipole in small static fields."}, "checks_against_measurements": ["On 13 measured peak cross sections of main-group molecules (etchants, CO2 and halides of Si, Ga, Ge and Sn), BEB on Hartree–Fock's levels is off by a mean of 1.54 Å² (20.6%), and it misses the limits that were set beforehand (20% in values, 50% in their differences, and 85% of those with the right sign). Its mean signed error is -9.8%, and its largest is 3.71 Å². Its differences between related molecules are 38% off, and 10 of the 11 that are clearly not zero have the right sign. On those 13, BEB on G₀W₀'s levels is off by 22.7%, and misses the limits too. On 7 more (alcohols, oxides of nitrogen and C2H2), which are too few to judge, the two are off by 12.5% and 20.6%, or 16.1% and 19.5% with a rough value for SiMe4.", "The rates, and the cross sections away from the peak, aren't checked.", "On 240 measured photoelectron bands up to 20 eV, of 50 small closed-shell molecules with no metal (matched in order), G₀W₀ is off by a mean of 0.24 eV (1.6%) and at most 1.0 eV, which passes the limit of 3% that was set beforehand. On 58 measured first bands of closed shells, many with heavy atoms, G₀W₀ is off by a mean of 0.15 eV (1.3%) and at most 0.5 eV, which passes the limit of 3% that was set beforehand. Radicals' aren't checked.", "On 16 measured polarisabilities (of hydrides, halides, three metallocenes and OsO4), ωB97M-V is off by a mean of 0.31 Å³ (3.6%), which passes the limit of 6% that was set beforehand, as do its trends. Its mean signed error is -2.2%, and its largest is 0.93 Å³. Its differences between related molecules are 11% off, and 23 of the 23 that are clearly not zero have the right sign."], "vertical_ionisation_energy_eV": {"ωB97M-V": 9.7, "PBE0-D3(BJ)": 9.02, "r²SCAN-D4": 8.61, "B2GP-PLYP-D3(BJ)": 9.4}, "Hartree–Fock_orbitals_[binding_eV,kinetic_eV,electrons]": [[10.9, 39.1, 2, "moved to the ionisation energy"], [11.6, 35.0, 4], [13.2, 41.6, 4], [13.9, 43.1, 4], [13.9, 51.4, 4], [14.3, 31.6, 2], [14.7, 25.9, 8], [14.8, 29.0, 2], [15.2, 25.6, 8], [15.3, 34.8, 4], [15.5, 23.9, 2], [16.4, 37.8, 2], [17.1, 49.5, 2], [18.1, 49.4, 2], [20.1, 40.6, 4], [25.1, 33.0, 6], [25.9, 30.9, 6], [35.6, 73.1, 4], [36.8, 65.3, 2], [304.7, 435.9, 12], [558.8, 794.3, 6]], "BEB_cross_section_Å²": {"10 eV": 0.0357, "12 eV": 0.355, "15 eV": 1.79, "20 eV": 8.09, "30 eV": 17.7, "50 eV": 26.2, "70 eV": 28.3, "100 eV": 27.9, "200 eV": 22.4, "500 eV": 13.3, "1000 eV": 8.07}, "its_peak": {"eV": 78, "Å²": 28.4}, "BEB_rate_coefficient_for_Maxwellian_electrons_m³_per_s": {"kT = 2 eV": {"value": 3.3e-16, "with_the_methods'_highest_and_lowest_ionisation_energies": [3.3e-16, 4.6e-16]}, "kT = 3 eV": {"value": 3.4e-15, "with_the_methods'_highest_and_lowest_ionisation_energies": [3.4e-15, 4e-15]}, "kT = 5 eV": {"value": 2.8e-14, "with_the_methods'_highest_and_lowest_ionisation_energies": [2.8e-14, 3e-14]}, "kT = 10 eV": {"value": 1.7e-13, "with_the_methods'_highest_and_lowest_ionisation_energies": [1.7e-13, 1.8e-13]}}, "on_G₀W₀'s_levels": {"G₀W₀_levels_[binding_eV,kinetic_eV,electrons,make-up]": [[10.0, 42.5, 2, "58% C 2p, 26% O 2p"], [10.7, 40.2, 4, "53% C 2p, 27% O 2p"], [11.8, 58.6, 4, "79% O 2p"], [12.5, 40.6, 4, "40% C 2p, 36% O 2p"], [12.5, 43.5, 4, "48% O 2p, 28% C 2p"], [13.3, 33.6, 2, "44% C 2p, 30% H 1s"], [13.9, 27.0, 8, "59% C 2p, 33% H 1s"], [13.9, 30.2, 2, "53% C 2p, 35% H 1s"], [14.2, 29.9, 4, "50% C 2p, 28% H 1s"], [14.4, 25.7, 10, "58% C 2p, 30% H 1s"], [14.8, 33.5, 2, "39% O 2p, 29% C 2p"], [15.0, 47.4, 2, "73% O 2p"], [16.2, 47.7, 2, "71% O 2p"], [18.1, 39.5, 4, "56% O 2p"], [22.2, 33.9, 6, "51% C 2s, 37% H 1s"], [22.8, 31.6, 6, "48% C 2s, 33% H 1s"], [29.9, 73.7, 4, "77% O 2s"], [31.0, 64.2, 2, "68% O 2s"], [278.8, 435.5, 12, "99% C 1s", "DFT's"], [522.4, 793.8, 6, "100% O 1s", "DFT's"]], "BEB_cross_section_Å²": {"12 eV": 0.497, "15 eV": 3.21, "20 eV": 10.8, "30 eV": 21.6, "50 eV": 30.4, "70 eV": 32.4, "100 eV": 31.6, "200 eV": 25.1, "500 eV": 14.7, "1000 eV": 8.93}, "its_peak": {"eV": 75, "Å²": 32.4}, "BEB_rate_coefficient_for_Maxwellian_electrons_m³_per_s": {"kT = 2 eV": 4.8e-16, "kT = 3 eV": 4.8e-15, "kT = 5 eV": 3.7e-14, "kT = 10 eV": 2.1e-13}, "agreement": "Its first level, at 10.03 eV, is 3% above ωB97M-V's vertical ionisation energy. Its peak is 14% above that on Hartree–Fock's levels, and its rate at kT = 3 eV is 41% above theirs."}, "in_ωB97M-V": {"dipole_moment_D": 0.02, "mean_polarisability_Å³": 21.8}, "atoms_in_ωB97X-D3(BJ)_Å": "C 0.000 0.000 0.000; Si 0.440 1.084 -1.441; C -0.896 1.115 -2.728; O 1.836 0.539 -2.120; Si 3.295 1.255 -2.376; C 4.621 0.250 -1.555; C 3.579 1.430 -4.202; O 3.244 2.750 -1.691; Si 2.048 3.573 -0.917; C 1.676 5.133 -1.851; C 2.574 3.912 0.831; O 0.709 2.617 -0.906; H -0.920 0.354 0.492; H 0.809 0.002 0.747; H -0.162 -1.040 -0.325; H -1.838 1.502 -2.309; H -1.084 0.105 -3.124; H -0.606 1.764 -3.571; H 4.427 0.163 -0.474; H 4.662 -0.766 -1.977; H 5.609 0.719 -1.688; H 2.778 2.030 -4.663; H 4.539 1.930 -4.406; H 3.593 0.444 -4.695; H 1.368 4.902 -2.883; H 2.563 5.785 -1.896; H 0.860 5.695 -1.369; H 2.787 2.969 1.360; H 1.784 4.443 1.384; H 3.486 4.530 0.854", "run_times": ["ωB97X-D3(BJ) relaxations of a neutral species, with its vibrations, and its single points in four functionals and with spin–orbit coupling, and its ions at that structure, its Hartree–Fock orbitals and its dipole in small fields, in PySCF (30 atoms): 2,283 s on 16 vCPUs (AMD EPYC).", "ωB97X-D3(BJ) single points of a neutral and its cation, with the neutral's Hartree–Fock orbitals and G0W0 levels, in PySCF (30 atoms): 561 s on 16 vCPUs (AMD EPYC)."]}